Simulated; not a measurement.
{"formula": "C26H46Si2", "space_group": "P-1", "property": "spin–orbit splittings at the band edges", "method": {"name": "r²SCAN with spin–orbit coupling", "program": "dft", "known_error": "In our tests on 11 semiconductors with no atom heavier than tellurium, r²SCAN's split-off energies were typically 5% under the measured ones (in Carrier and Wei, arXiv:cond-mat/0403409), while its gaps are usually too narrow, and its spin splittings have had only one test against measurement (Sakano et al., arXiv:1205.3005)."}, "notes": ["The bands, and so the gap, were made self-consistent with spin–orbit coupling, with no atom moved.", "The crystal has an inversion, which with time reversal keeps every level twofold, so no band's spins are split.", "Coordinates of k are in the reciprocal axes of the conventional cell.", "The remaining notes are on the crystal's structure and ground state.", "In a crystal of molecules, the gap in r²SCAN+rVV10 was typically 35 to 45% narrower than by G₀W₀ in our tests."], "caution": "The crystal's structure or ground state is in some doubt; see the notes after the results.", "structure": {"cell": {"a": 6.231, "b": 10.085, "c": 10.513, "alpha": 77.36, "beta": 76.17, "gamma": 79.13}, "sites": [["Si", "2i", 0.2068, 0.2584, 0.4173], ["C", "2i", 0.0104, 0.7183, 0.4296], ["C", "2i", 0.0383, 0.4672, 0.9343], ["C", "2i", 0.0391, 0.437, 0.1774], ["C", "2i", 0.049, 0.7881, 0.9502], ["C", "2i", 0.0774, 0.66, 0.0564], ["C", "2i", 0.1098, 0.3689, 0.2734], ["C", "2i", 0.1861, 0.1317, 0.0435], ["C", "2i", 0.3099, 0.1065, 0.904], ["C", "2i", 0.297, 0.4371, 0.8989], ["C", "2i", 0.2557, 0.0758, 0.3931], ["C", "2i", 0.3988, 0.3548, 0.7867], ["C", "2i", 0.4807, 0.2025, 0.8305], ["C", "2i", 0.4729, 0.3046, 0.4351], ["H", "2i", 0.0259, 0.6157, 0.4069], ["H", "2i", 0.0326, 0.2069, 0.6563], ["H", "2i", 0.0235, 0.6894, 0.1544], ["H", "2i", 0.1157, 0.7647, 0.8504], ["H", "2i", 0.1733, 0.7329, 0.4408], ["H", "2i", 0.1889, 0.1089, 0.8425], ["H", "2i", 0.1704, 0.0328, 0.1109], ["H", "2i", 0.1558, 0.8564, 0.9641], ["H", "2i", 0.1103, 0.0467, 0.3709], ["H", "2i", 0.2829, 0.368, 0.7197], ["H", "2i", 0.2937, 0.0065, 0.4833], ["H", "2i", 0.2865, 0.1832, 0.0845], ["H", "2i", 0.2557, 0.6233, 0.0481], ["H", "2i", 0.4013, 0.0022, 0.9127], ["H", "2i", 0.3554, 0.3854, 0.9899], ["H", "2i", 0.359, 0.536, 0.8704], ["H", "2i", 0.4519, 0.4097, 0.4522], ["H", "2i", 0.3911, 0.7063, 0.6512], ["H", "2i", 0.3987, 0.8053, 0.1063], ["H", "2i", 0.3971, 0.0592, 0.3109], ["H", "2i", 0.5244, 0.236, 0.522], ["H", "2i", 0.4233, 0.8377, 0.2582], ["H", "2i", 0.4552, 0.5997, 0.2741]], "relaxed_in": "r²SCAN+rVV10", "starting_structure": "a measured one from the Crystallography Open Database"}, "values": {"r²SCAN_gap_without_the_coupling_eV": 5.34, "r²SCAN_gap_with_the_coupling_eV": 5.34, "valence_top_at": "zone-boundary point k = (0.5, 0.5, 0.5)", "conduction_bottom_at": "near k = (0.17, 0.58, 0.5)", "valence_spin_splitting_meV": 0, "valence_spin_splitting_coefficient_α_eV_Å": 0, "conduction_spin_splitting_meV": 0, "conduction_spin_splitting_coefficient_α_eV_Å": 0}, "ground_state": {"method": "r²SCAN+rVV10", "program": "dft", "energy_above_hull_meV_per_atom": 115, "magnetic_order": "none"}, "notes_on_the_results": {"notes": ["Without the coupling, neither edge is a threefold level that lies clear of the other bands, so no split-off energy is given.", "The remaining notes are on the crystal's structure and ground state.", "The crystal's relaxation moved far from the starting structure.", "Its volume ends 11% smaller and its cell's b ends 8% shorter than in the measured structure from which it began. The calculation leaves out thermal and zero-point expansion."]}, "run_times": {"this_property": ["r²SCAN single point, 2 runs (74 atoms): 7 s (18 k-points) and 17 s (72 k-points) on 16 vCPUs (AMD EPYC).", "r²SCAN single point with band energies, 2 runs (74 atoms, 18 k-points): 18 s (bands at 52 k-points) and 24 s (bands at 75 k-points) on 16 vCPUs (AMD EPYC).", "r²SCAN+SOC single point with band energies (74 atoms, 18 k-points, with a search for the band edges over many further k-points): 24 s on 16 vCPUs (AMD EPYC).", "Together these used 24 vCPU-minutes."]}}